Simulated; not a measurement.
{"formula": "FePd2Se2", "space_group": "Ibam", "property": "altermagnetism and spin splitting", "method": {"name": "r²SCAN", "program": "dft", "known_error": "Its classing of a given order agreed with a second analysis for all 137 antiferromagnets in our tests, so it is as sure as the calculated order and structure."}, "notes": ["In the calculated order, spins are opposed in half of the Fe–Fe pairs at 2.49 Å. The real crystal's pattern can be another.", "The remaining notes are on the crystal's structure and ground state.", "r²SCAN can give a metal moments that are too large, or that the real one lacks, and can choose the wrong order."], "caution": "The crystal's structure or ground state is in some doubt; see the notes after the results.", "structure": {"cell": {"a": 6.145, "b": 10.889, "c": 4.985}, "sites": [["Fe", "4a", 0, 0, 0.25], ["Pd", "8j", 0.1248, 0.3907, 0], ["Se", "8j", 0.2184, 0.1453, 0]], "relaxed_in": "r²SCAN", "starting_structure": "a calculated one from the Materials Project"}, "values": {"is_altermagnet": false, "largest_spin_moment_within_a_sphere_μB": 2.75}, "ground_state": {"method": "r²SCAN", "program": "dft", "energy_above_hull_meV_per_atom": 90, "magnetic_order": "antiferromagnetic"}, "notes_on_the_results": {"notes": ["It isn't an altermagnet, since a translation takes one spin's atoms to the other's, which makes the two spins' bands the same at every k-point. None of the orders that were searched is one.", "The remaining notes are on the crystal's structure and ground state.", "In its magnetic order, a distortion strains the crystal by up to 0.5% and shifts atoms by up to 0.06 Å, which is averaged out in the structure that is given."]}}